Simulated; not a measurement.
{"formula": "Rb2Cr2TiSe6", "space_group": "C2/m", "property": "Bader charges", "method": {"name": "r²SCAN+rVV10, with Bader's analysis of the density", "program": "our DFT code", "known_error": "In our tests on over 100 crystals, our DFT code's and VASP's mean charges of an element differed by 0.01 e in the median, and by about 0.3 e at most, in perchlorates, where our DFT code's match a calculation with all the electrons."}, "notes": ["A Bader charge is not an oxidation state: in a salt it's usually smaller, and in an alloy it also counts how the atoms share the space.", "Our own script averages the atoms' charges, and gives any maximum of the density on a bond between two like atoms of a non-metal or metalloid to those atoms.", "The remaining notes are on the crystal's structure and ground state.", "Without a U, the gap in r²SCAN+rVV10 of a compound with moments on an open d shell can be several times too narrow.", "r²SCAN+rVV10 can choose the wrong magnetic order, or give one to a crystal that really has none."], "caution": "The crystal's structure or ground state is in some doubt; see the notes after the results.", "values": {"mean_charges_e": {"Rb": 0.8, "Cr": 1.27, "Ti": 1.78, "Se": -0.99}, "mean_basin_volumes_Å3": {"Rb": 27.8, "Cr": 10.7, "Ti": 9.7, "Se": 31.7}}, "structure": {"cell": {"a": 6.401, "b": 11.102, "c": 8.275, "beta": 104.8}, "sites": [["Rb", "4g", 0, 0.1656, 0], ["Cr", "4h", 0, 0.3325, 0.5], ["Ti", "2c", 0, 0, 0.5], ["Se", "4i", 0.2802, 0, 0.3234], ["Se", "8j", 0.2275, 0.1663, 0.6764]], "relaxed_in": "r²SCAN+rVV10", "starting_structure": "a calculated one from the Alexandria database"}, "ground_state": {"method": "r²SCAN+rVV10", "program": "our DFT code", "energy_above_hull_meV_per_atom": 14, "magnetic_order": "ferromagnetic", "kind_of_order_is_decided_in_this_method": false}, "notes_on_the_results": {"notes": ["The basins leave out 3% of the cell, where the density is under 0.001 electrons per bohr³.", "The remaining notes are on the crystal's structure and ground state.", "The magnetic order is undecided, since the lowest states are too close to rank with confidence."]}, "run_times": {"this_property": ["Our DFT code, r²SCAN+rVV10 single point with Bader charges (11 atoms, 144 k-points, spin-polarised): 70 s on 16 vCPUs (Intel Xeon)."]}}